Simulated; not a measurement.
{"formula": "MgCu2Zn2", "space_group": "R-3m", "property": "orbital make-up of the electronic states", "method": {"name": "r²SCAN, with Löwdin's projections of the states", "program": "our DFT code", "known_error": "In our tests on 61 crystals, our DFT code and VASP agreed within 0.05 eV on a centre and 1 point on a share nine times in ten, but another choice of orbitals often changes a share by 10 to 60% of itself, and typically moves a centre by 0.1 eV, or by 0.3 for an early metal's d and 0.7 for a metal's p."}, "notes": ["Our DFT code projects the states on free atoms' orbitals, made orthogonal by Löwdin's method, and our own script averages over energy, so counts and shares are approximate.", "A shell's centre is the mean energy of the middle 80% of its filled states, over all its element's atoms, and its marks are the means around their 10% and 90% points. Its count includes its share of the bonds, so a formally empty shell has one too.", "In our tests against measurement (in arXiv:1505.05245 and arXiv:2007.11150), r²SCAN put the d states of Zn and Cd 1.6 to 3.2 eV too high.", "Energies are from the Fermi level, and states are counted down to −12 eV, or −17 for Zn 3d. A shell may have gaps between its marks, so its centre is a mean and needn't be a level. Weight in a distant band can pull a mark far out, and the centre too.", "Densities of states are of both spins, and are converged to about 5%, except beside narrow peaks and in dips. Those at the Fermi level are averaged over about 0.1 eV, so beside a steep edge they take in its tail."], "caution": "Some of these results are doubtful; see the notes after them.", "values": {"filled_shells": {"Cu 3d": {"electrons_per_atom": 9.8, "centre_eV": -3.43, "lower_mark_eV": -4.4, "upper_mark_eV": -2.6}, "Zn 3d": {"electrons_per_atom": 10.0, "centre_eV": -7.75, "lower_mark_eV": -8.1, "upper_mark_eV": -7.3}}, "states_at_the_fermi_level_per_eV_per_atom": 0.21, "mean_states_per_eV_per_atom_in_ranges_from_the_fermi_level": {"−1.5 to 0 eV": 0.28, "−0.3 to 0 eV": 0.22, "0 to 0.3 eV": 0.21, "0 to 1.5 eV": 0.18}, "shares_at_the_fermi_level_percent": {"Cu 3d": 10, "Zn 3d": 1, "the rest": 90}, "states_at_the_fermi_level_per_eV_per_atom_of_its_element": {"Cu 3d": 0.051, "Zn 3d": 0.004}}, "structure": {"cell": {"a": 4.26, "c": 13.034}, "sites": [["Mg", "3a", 0, 0, 0], ["Cu", "6c", 0, 0, 0.4071], ["Zn", "6c", 0, 0, 0.2111]], "relaxed_in": "r²SCAN", "starting_structure": "a calculated one from the Alexandria database"}, "ground_state": {"method": "r²SCAN", "program": "our DFT code", "energy_above_hull_meV_per_atom": 70, "magnetic_order": "none"}, "notes_on_the_results": {"notes": ["Within 1.5 eV of the Fermi level the density of states, per eV and atom and averaged over about 0.1 eV, is highest (0.34) at −1.30 eV. Within 1.5 eV of the Fermi level it is lowest (0.14) at +1.40 eV.", "The rest of the states lies in shells that aren't named, such as most elements' outer s, or in no orbital, as between the atoms. At the Fermi level it is so large that the named shells are a poor description. Most metals' empty p shells aren't projected on, so their neighbours' counts and shares take in part of that weight."]}, "run_times": {"this_property": ["Our DFT code, r²SCAN single point with density of states (5 atoms, 10×10×10 k-mesh, 19×19×19 k-mesh for the density of states): 13 s on 16 vCPUs (AMD EPYC)."]}}